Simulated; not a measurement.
{"formula": "Pd5Ga3", "space_group": "Cmmm", "property": "electric field gradients and quadrupole couplings", "method": {"name": "r²SCAN", "program": "our DFT code", "known_error": "In our tests on 74 crystals, 83 quadrupole couplings of various elements lay typically 10% from the measured ones, and within 25% four times in five, though small ones can be far off."}, "notes": ["The gradients are for atoms at rest. Vzz is the tensor's principal value of largest size. A coupling is the size of eQVzz/h, for the isotope's tabulated quadrupole moment Q (Stone, IAEA, INDC(NDS)-0833, 2021). A site's number counts its element's sites in the structure's order."], "caution": "Some of these results are doubtful; see the notes after them.", "values": {"sites": {"Pd1": {"Vzz_1e21_V_per_m2": 7.2, "asymmetry": 0.88, "isotope": "105Pd", "quadrupole_coupling_size_MHz": 115, "highest_NQR_line_MHz": 31.0}, "Pd2": {"Vzz_1e21_V_per_m2": -8.51, "asymmetry": 0.39, "isotope": "105Pd", "quadrupole_coupling_size_MHz": 136, "highest_NQR_line_MHz": 39.6}, "Pd3": {"Vzz_1e21_V_per_m2": -3.52, "asymmetry": 0.22, "isotope": "105Pd", "quadrupole_coupling_size_MHz": 56.1, "highest_NQR_line_MHz": 16.7}, "Ga1": {"Vzz_1e21_V_per_m2": 9.12, "asymmetry": 0.2, "Vzz_axis": "along b", "isotope": "69Ga", "quadrupole_coupling_size_MHz": 37.7, "highest_NQR_line_MHz": 19.0}, "Ga2": {"Vzz_1e21_V_per_m2": 2.5, "asymmetry": 0.15, "Vzz_axis": "along b", "isotope": "69Ga", "quadrupole_coupling_size_MHz": 10.4, "highest_NQR_line_MHz": 5.2}}}, "structure": {"cell": {"a": 7.273, "b": 8.133, "c": 3.941}, "sites": [["Pd", "2a", 0, 0, 0], ["Pd", "4e", 0.25, 0.25, 0], ["Pd", "4h", 0.2896, 0, 0.5], ["Ga", "2b", 0.5, 0, 0], ["Ga", "4j", 0, 0.2118, 0.5]], "relaxed_in": "r²SCAN", "starting_structure": "a calculated one from the Alexandria database"}, "ground_state": {"method": "r²SCAN", "program": "our DFT code", "energy_above_hull_meV_per_atom": 29, "magnetic_order": "none"}, "notes_on_the_results": {"notes": ["By Löwdin's projections, Ga1's p orbital along the axis of Vzz holds 0.61 electrons, and the two across it 0.80 each on average; Ga2's p orbital along the axis of Vzz holds 0.66 electrons, and the two across it 0.72 each on average. These counts move charge from anions to cations, so they compare only between sites with like neighbours, and to about 0.03 electron. In our tests an imbalance of under 0.2 electron followed the gradient poorly.", "The gradient at Pd1, Pd2 and Pd3 is what is left of large parts that cancel. In our repeats of gradients over 0.3 × 10²¹ V/m² that passed our other checks, our DFT code's and VASP's sizes differed by over a quarter at 3 of 36 sites of Pd and 12 of 55 of Pt.", "At Pd1, Pd2 and Pd3, a coarser mesh of k-points may change the gradient by up to a quarter, or by 0.04 × 10²¹ V/m² where it is small.", "Where the asymmetry is near 1, Vzz's sign and axis say little.", "The remaining notes are on the crystal's structure and ground state.", "Another structure of this formula, one from the Materials Project in space group Pbam, lies 16 meV per atom below the crystal."]}, "run_times": {"this_property": ["Our DFT code, r²SCAN single point with electric field gradients, 2 runs (8 atoms): 8 s (1,600 k-points) and 26 s (3,388 k-points) on 16 vCPUs (AMD EPYC).", "Our DFT code, r²SCAN single point (8 atoms, 792 k-points): 31 s on 4 vCPUs (AMD EPYC).", "Together these used 11 vCPU-minutes."]}}